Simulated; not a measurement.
{"formula": "Mg2IrZn2", "space_group": "C2/c", "property": "Mössbauer parameters", "of": {"nucleus": "193Ir"}, "method": {"name": "r²SCAN", "program": "dft", "known_error": "These runs use's own PAW data, which differ from the ground state's."}, "notes": ["Spin–orbit coupling is left out, which can move the gradients at and beside Ir. In our tests it moved some heavy elements' by next to nothing, and Bi's in Bi₂Se₃ by over half."], "structure": {"cell": {"a": 9.692, "b": 4.846, "c": 7.053, "beta": 110.46}, "sites": [["Mg", "8f", 0.1957, 0.1362, 0.1424], ["Ir", "4e", 0, 0.8159, 0.25], ["Zn", "8f", 0.081, 0.3298, 0.4404]], "relaxed_in": "r²SCAN", "starting_structure": "a calculated one from the Alexandria database"}, "values": {"sites": {"Ir": {"isomer_shift_mm_per_s": -0.1, "quadrupole_splitting_mm_per_s": 1.44, "Vzz_1e21_V_per_m2": 8.79, "asymmetry": 0.63, "Vzz_axis": "at 29° to its shortest bond (to Zn)"}}}, "ground_state": {"method": "r²SCAN", "program": "dft", "energy_above_hull_meV_per_atom": 102, "magnetic_order": "none"}, "notes_on_the_results": {"notes": ["The parameters are for atoms at rest. Velocities are for the γ ray of 73 keV. The splitting has the sign of eQVzz, for the ground level's tabulated quadrupole moment Q of +751 mb (Stone, IAEA, INDC(NDS)-0833, 2021).", "By Löwdin's projections in the DFT code, Ir's d orbitals hold 8.69 electrons, and dxy + dx²−y² − (dxz + dyz)/2 − dz² is 0.00, with z along the axis of Vzz. These counts move charge from anions to cations, so they compare only between sites with like neighbours, and to about 0.03 electron. A positive imbalance makes Vzz more positive, but uneven p orbitals, which aren't counted, often outweigh it.", "The isomer shift is against Ir metal, from the density at the nucleus by a straight line that is fitted to the measured shifts of 7 sites. So few sites make the known error itself unsure, and five of them are complex ions, which we calculated in salts of our own choice."]}, "run_times": {"this_property": ["r²SCAN single point with electric field gradients (10 atoms, 2,800 k-points): 77 s on 16 vCPUs (Intel Xeon).", "r²SCAN single point with electric field gradients on a coarser k-mesh as a check (10 atoms, 1,280 k-points): 2.4 min on 4 vCPUs (Intel Xeon).", "r²SCAN single point (10 atoms, 540 k-points): 12 s on 16 vCPUs (AMD EPYC).", "Together these used 33 vCPU-minutes."]}}